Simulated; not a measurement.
{"formula": "GeN4H10F6", "space_group": "P2_1/c", "property": "refractive index and optical absorption", "method": {"name": "r²SCAN+rVV10 by independent particles, moved to HSE06's gap, without excitons, local fields, phonons or spin–orbit coupling", "program": "dft", "known_error": "In our tests on three crystals of molecules or rare-gas atoms the refractive index was 6 to 9% too high, partly because their relaxed cells are denser than the measured ones."}, "notes": ["The onsets rest on HSE06's gap, which is too narrow in such crystals, and leave out excitons, which lower a real edge and so take back much of that error, or reverse it. In our two tests, that gap lay 0.3 and 0.4 eV above the measured edge of absorption.", "The remaining notes are on the crystal's structure and ground state.", "In a crystal of molecules, the gap in r²SCAN+rVV10 was typically 35 to 45% narrower than by G₀W₀ in our tests."], "structure": {"cell": {"a": 5.869, "b": 5.096, "c": 11.541, "beta": 110.27}, "sites": [["Ge", "2a", 0, 0, 0], ["N", "4e", 0.3108, 0.0994, 0.7779], ["N", "4e", 0.4102, 0.1618, 0.3419], ["H", "4e", 0.1563, 0.1427, 0.7048], ["H", "4e", 0.2672, 0.5348, 0.3332], ["H", "4e", 0.2776, 0.0798, 0.3683], ["H", "4e", 0.4344, 0.0143, 0.7405], ["H", "4e", 0.4546, 0.7171, 0.0792], ["F", "4e", 0.0787, 0.6953, 0.6376], ["F", "4e", 0.1234, 0.7487, 0.4232], ["F", "4e", 0.2934, 0.152, 0.0565]], "relaxed_in": "r²SCAN+rVV10", "starting_structure": "a calculated one from the Materials Project"}, "values": {"refractive_index_at_long_wavelengths": 1.49, "electronic_permittivity": 2.22, "refractive_index_at_589_nm": 1.5, "birefringence_at_long_wavelengths": 0.008, "birefringence_at_589_nm": 0.009, "abbe_number": 98, "onset_of_direct_absorption_at_1_per_μm_eV": 7.9, "onset_above_band_gap_eV": 0.91, "onset_of_direct_absorption_at_10_per_μm_eV": 9.3, "direct_absorption_at_589_nm_per_μm": 0, "efficiency_of_an_ideal_solar_cell_0.5_μm_thick_by_direct_absorption_percent": 0.0}, "measured": ["Measured on (N2H4)2H2GeF6 (phase not stated): refractive index 1.46 (at 589 nm, middle principal value).", "Measured on (N2H4)2H2GeF6 (phase not stated): refractive index 1.464 (at 589 nm, greatest principal value)."], "ground_state": {"method": "r²SCAN+rVV10", "program": "dft", "energy_above_hull_meV_per_atom": 128, "magnetic_order": "none"}, "notes_on_the_results": {"notes": ["Every transition is moved up by 1.30 eV, which makes the least direct gap 6.99 eV, as in HSE06. That is also its band gap.", "The transition across r²SCAN+rVV10's least direct gap, at Γ, is forbidden or nearly so: its Kane energy 2|p|²/m is under 0.01 eV. The first transition at that point whose mean Kane energy is 1 eV or more lies 2.19 eV higher.", "Direct absorption that is under 1 per μm, but can still matter in a thick piece, begins at the least direct gap of 6.99 eV.", "Some polarisation reaches 1 per μm at 7.76 eV, and at 8.10 eV all of them do, a spread of 0.35 eV. The first polarisation lies along b and the last at 38° from a, 90° apart.", "Up to 14 eV, the mean ε₂, smoothed by 0.1 eV, has a peak of 1.4 at 10.2 eV."]}, "run_times": {"this_property": ["HSE06 single point with band energies (42 atoms, 18 k-points, bands at 6 k-points): 21 s on 16 vCPUs (Intel Xeon).", "r²SCAN+rVV10 single point with independent-particle optics (42 atoms, 60 k-points, 30-point k-mesh for the optics, 179 bands, k·p interpolation between the k-points): 29 s on 16 vCPUs (AMD EPYC).", "r²SCAN+rVV10 single point with independent-particle optics (42 atoms, 60 k-points, 1 k-point for the optics, 67 empty bands): 33 s on 16 vCPUs (Intel Xeon).", "Together these used 22 vCPU-minutes."]}}